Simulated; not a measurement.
{"formula": "Ta3N5", "space_group": "Cmcm", "property": "point defect", "of": {"defect": "As on Ta's site", "site": ["Ta", "8f", 0, 0.1334, 0.56]}, "method": {"name": "DD-RSH-CAM supercell at one k-point, with the atoms relaxed from where r²SCAN left them after a search in PBEsol, and corrected for its size, with r²SCAN's changes of energy in a larger supercell of 160 atoms", "program": "VASP 6.6.1, with our DFT code for the band gap and the permittivities, and pydefect 0.10.1 for the correction", "known_error": "This sort of defect wasn't checked systematically, but donors' levels deeper than 0.1 eV were 0.4 eV from measured ones on average, and anion vacancies' 0.2 eV; those tests had no larger supercell and no relaxation in the hybrid. This method failed a later check on impurities of many sorts, though it would have passed without the cases in Ge. It missed 6 of 24 measured levels, and we allowed at most a fifth. With each missed one put at a band edge, it was off by 19% of the gap on average, and a guess of mid-gap by 28%. That leaves out 82 more, which it hadn't settled or hadn't been run for. Of the 17 in hosts other than Ge it missed 3, and was off by 14%, against that guess's 25%."}, "notes": ["An electron that might trap itself beside it wasn't sought. This As has no valence electron left to give once the defect's charge is 0, so at +4 the further holes are on the host's atoms. Only the nearest neighbours are listed, so longer bonds may be left out. An element's sites are numbered in the order in which the structure lists them.", "The remaining notes are on the crystal's structure and ground state.", "The gap in r²SCAN is typically 20 to 30% too narrow, by our tests."], "caution": "Some of these results are doubtful; see the notes after them.", "values": {"host_band_gap_eV": 2.35, "stable_charges": null, "transition_levels": [{"charges": "+4/+3", "above_valence_band_eV": 0.8, "below_conduction_band_eV": 1.55}, {"charges": "+3/0", "above_valence_band_eV": null, "below_conduction_band_eV": null}, {"charges": "0/-2", "above_valence_band_eV": null, "below_conduction_band_eV": null}]}, "structure": {"cell": {"a": 3.873, "b": 10.26, "c": 10.296}, "sites": [["Ta", "4c", 0, 0.1968, 0.25], ["Ta", "8f", 0, 0.1334, 0.56], ["N", "4c", 0, 0.7631, 0.25], ["N", "8f", 0, 0.047, 0.1188], ["N", "8f", 0, 0.3079, 0.0741]], "relaxed_in": "r²SCAN", "starting_structure": "a measured one from the Crystallography Open Database"}, "ground_state": {"method": "r²SCAN", "program": "our DFT code", "energy_above_hull_meV_per_atom": 0, "magnetic_order": "none"}, "notes_on_the_results": {"notes": ["Charges from +4 to −2 were calculated, in a supercell of 80 atoms whose images lie 10.3 Å apart. There, at one mean-value k-point, away from Γ, VASP relaxed 85 defect structures with PBEsol, and then, with r²SCAN, the best at each charge that the defect held. A relaxation stops, often at its first step in the second functional, once it is predicted to gain under 4 meV more in the first or 8 meV in the second, and that gain is counted. One that runs out of steps may have up to 50 meV left. The size correction (after Kumagai and Oba) uses a static permittivity of 33 to 56 by axis. Each of two sites of Ta had its own search through the charges. The numbers here are for the site Ta2, on which the defect costs least in r²SCAN, to within 0.1 eV, in mid-gap.", "VASP then relaxed the perfect cell and seven of the defect's structures in DD-RSH-CAM, on the same lattice. The perfect cell's atoms moved by up to 0.01 Å, which gained 0.04 eV, and the defect's structures were given the same moves beforehand. The valence-band top is the perfect cell's highest level, moved by r²SCAN's step from its k-point to the true top. The gap of 2.35 eV is DD-RSH-CAM's by our DFT code on r²SCAN's structure, plus the 0.01 eV by which relaxing widened it at the cell's k-point. These values leave out spin–orbit coupling, which hardly changes the ground state's gap. DD-RSH-CAM's share of exact exchange falls from 100% at short range to 11% at long range, which is the inverse of the crystal's electronic permittivity, and is half way between at 0.3 Å. Where a band edge is made of d levels whose shell isn't full, DD-RSH-CAM's gap can be far too wide: by 1 to 3 eV in the monoxides from MnO to NiO (Liu et al., 2020, J. Phys.: Condens. Matter 32, 015502). In our tests it is 0.7 eV too wide in TiO₂, whose shell is empty, and in LiCoO₂, whose cobalt has no moment, it is 6.5 eV where HSE06 gives 4.2.", "With r²SCAN, VASP also relaxed the states that are stable or nearly so in a larger supercell, of 160 atoms whose images lie 12.9 Å apart, and corrected them likewise. That changed their energies by +0.10 eV at +4, −0.01 eV at +3, 0.00 eV at +2, +0.02 eV at +1, +0.01 eV at 0, +0.02 eV at −1 and +0.05 eV at −2. DD-RSH-CAM wasn't run in that cell, and its energies at those charges are given the same changes.", "As the Fermi level rises through the gap, the defect's charge seems to go from +4 to +3, then 0, then −2. (+4/+3) lies 0.80 eV above the valence-band top and 1.55 eV below the conduction-band bottom. (+3/0) isn't settled: at a charge of +1, its electron might trap itself in so polar a crystal, and no distortion that would trap it was calculated. The charge of 0 may not be stable at all, since the state at a charge of +1 may lie lower. (0/−2) isn't settled, and came out 1.84 eV above the valence-band top and 0.51 eV below the conduction-band bottom. It takes more than one electron at once (negative U), and there the charge −1 lies 0.15 eV higher.", "Counting from the valence-band top, the study from r²SCAN's energies, in HSE06's gap of 2.2 eV, has (+4/0) unsettled at 0.69 eV; (0/−2) at 1.80 eV. That puts (0/−2) 0.43 eV below HSE06's conduction-band bottom.", "At a charge of 0, it has 5 N at 1.79 to 2.14 Å, where Ta had 6 N at 1.94 to 2.26 Å (of which 1 N is now 2.64 Å away). At a charge of −2, it has 4 N at 1.88 to 2.19 Å, where Ta had 6 N at 1.94 to 2.26 Å (of which 2 N are now 2.44 to 2.47 Å away). At a charge of +3, with one unpaired electron and 80% of the atoms' spin on two N, it has 5 N at 1.80 to 1.92 Å, where Ta had 6 N at 1.94 to 2.26 Å (of which 1 N is now 2.61 Å away), and lies 0.5 Å off the site, and one N atom has moved 1.4 Å off its site, and two N have formed a bond of 1.33 Å. At a charge of +4, it has 4 N at 1.73 to 1.83 Å, where Ta had 6 N at 1.94 to 2.26 Å (of which 2 N are now 2.57 to 2.63 Å away), and lies 0.7 Å off the site, and one N atom has moved 1.7 Å off its site, and two N have formed a bond of 1.44 Å.", "The defect's own relaxation in DD-RSH-CAM gained 0.05 eV at +4, 0.04 eV at +3, 0.04 eV at +2, 0.05 eV at +1, 0.01 eV at 0, 0.01 eV at −1 and 0.02 eV at −2.", "At a charge of +4 the defect can capture an electron from the conduction-band bottom, which frees 1.55 eV. Its luminescence isn't settled, since with the atoms held the charge of +3 didn't stay on the defect, so these numbers are only for information. The atoms then rearrange, by 14.7 amu^½ Å in mass-weighted distance, and give 1.45 eV to phonons, so the emission peaks at 0.09 eV. Of that relaxation, 0.10 eV is the correction for the cell's size, mostly for the ions' polarisation beyond it. The motion and its forces are only those within the cell. An atom moves by 1.5 Å or more, so that distance is too long if a like site lies nearer. By the forces that set off that motion, the phonons' mean energy is 12 meV, and so the Huang–Rhys factor is 126. That makes the band 0.31 eV wide at half its height in the cold, and 0.65 eV at 300 K. The two states' parabolas cross 0.00 eV up, which is the classical barrier to capture without light. Any error in DD-RSH-CAM's gap passes into these energies.", "The levels on the other site are only for information, and are from r²SCAN's energies in the first supercell, counted from HSE06's valence-band top. On Ta1 it costs 0.51 eV more in mid-gap, and has (+4/0) unsettled at 0.76 eV; (0/−2) at 1.48 eV. So a lower state on another site may have been missed.", "These further numbers aren't settled. By DD-RSH-CAM's own states, at +4, +3, +2, +1, 0, −1 and −2, (+3/0) lies 1.05 eV above the valence-band top, and (+2/+1) lies 0.06 eV inside the conduction band. The energy of so spread an electron depends on the cell. At its one k-point, the perfect crystal's lowest empty level lies 0.45 eV above the conduction-band bottom, and the electron gains up to 0.19 eV by exchange with itself.", "This defect has no settled list of stable charges in HSE06 or DD-RSH-CAM, so the functionals aren't compared on those, or on whether it has donor or acceptor levels. The one level that can be compared is (+4/+3): HSE06 and DD-RSH-CAM put it 33% and 34% of the way up their gaps, and differ by 1% of the gap. Levels that aren't settled in HSE06 or DD-RSH-CAM are left out of this comparison, and the functionals may differ more on those. These results aren't independent: each hybrid starts from r²SCAN's structures and spins and tries no other charge, and r²SCAN takes HSE06's band edges.", "Across a series of dopants on Ta's site in this crystal, r²SCAN and HSE06 agree on the trend of the levels that both give as values. Among 7 dopants, 10 pairs of those levels have the same charges and lie at least 5% of the gap apart in some functional, and both put 10 of these pairs in the same order. That leaves out any level that one of them doesn't settle, on which they may agree less. On whether a dopant can turn positive, negative, both or neither anywhere in the gap, they agree for 10 of the 10 whose stable charges both give. DD-RSH-CAM has too few of those levels to be compared."]}, "run_times": {"this_property": ["Our DFT code, r²SCAN DFPT permittivity and Born charges with their ground state (16 atoms, 80 k-points, further k-points of its own for the field's response): 34 s on 16 vCPUs (Intel Xeon).", "Our DFT code, RPA@r²SCAN dielectric matrix at one q-point with its ground state (16 atoms, 3 k-points, 853 empty bands, 150 eV screening cutoff): 14 s on 16 vCPUs (AMD EPYC).", "Our DFT code, DD-RSH-CAM single point (16 atoms, 81 k-points): 90 s on 16 vCPUs (Intel Xeon).", "Our DFT code, DD-RSH-CAM's screened stand-in single point with band energies (16 atoms, 81 k-points, bands at 10 k-points): 2.2 min on 16 vCPUs (AMD EPYC).", "Our DFT code, r²SCAN single point (16 atoms, 48 k-points): 7 s on 4 vCPUs (AMD EPYC).", "Our DFT code, HSE06 single point with band energies (16 atoms, 81 k-points, bands at 10 k-points): 2.4 min on 16 vCPUs (AMD EPYC).", "Our DFT code, r²SCAN single point with band energies (16 atoms, 96 k-points, bands at 4 k-points): 10 s on 4 vCPUs (AMD EPYC).", "Our DFT code, r²SCAN DFPT Γ-point phonons, permittivity and Born charges with their ground state (16 atoms, 80 k-points, further k-points of its own for the field's response): 58 s on 16 vCPUs (Intel Xeon).", "pydefect, finite-size charge corrections, 109 runs: 2 to 4 s each on 4 vCPUs, summing to 4.2 min.", "Its runs, timed or not, include those on the perfect crystal, and the semilocal search for the defect's structures."]}}